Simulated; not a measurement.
{"formula": "Sr2Ru2GeSi", "space_group": "P4mm", "property": "orbital make-up of the electronic states", "method": {"name": "r²SCAN, with Löwdin's projections of the states", "program": "our DFT code", "known_error": "In our tests on 61 crystals, our DFT code and VASP agreed within 0.05 eV on a centre and 1 point on a share nine times in ten, but another choice of orbitals often changes a share by 10 to 60% of itself, and typically moves a centre by 0.1 eV, or by 0.3 for an early metal's d and 0.7 for a metal's p."}, "notes": ["Our DFT code projects the states on free atoms' orbitals, made orthogonal by Löwdin's method, and our own script averages over energy, so counts and shares are approximate.", "A shell's centre is the mean energy of the middle 80% of its filled states, over all its element's atoms, and its marks are the means around their 10% and 90% points. Its count includes its share of the bonds, so a formally empty shell has one too.", "Energies are from the Fermi level, and states are counted down to −12 eV, or −17 for Ge 4s, Ge 4p and Si 3p. A shell may have gaps between its marks, so its centre is a mean and needn't be a level. Weight in a distant band can pull a mark far out, and the centre too.", "Densities of states are of both spins, and are converged to about 5%, except beside narrow peaks and in dips. Those at the Fermi level are averaged over about 0.1 eV, so beside a steep edge they take in its tail.", "The rest of the states lies in shells that aren't named, such as most elements' outer s, or in no orbital, as between the atoms. Most metals' empty p shells aren't projected on, so their neighbours' counts and shares take in part of that weight.", "The empty d shell of Sr is projected on for the shares, and not for the counts.", "The d shell of Sr is wide enough to take in part of the neighbours' states, so its weight at the Fermi level can be too high."], "values": {"filled_shells": {"Ru 4d": {"electrons_per_atom": 7.7, "centre_eV": -2.27, "lower_mark_eV": -4.5, "upper_mark_eV": -0.8}, "Ge 4s": {"electrons_per_atom": 1.5, "centre_eV": -9.0, "lower_mark_eV": -9.7, "upper_mark_eV": -5.4}, "Ge 4p": {"electrons_per_atom": 3.2, "centre_eV": -3.01, "lower_mark_eV": -4.5, "upper_mark_eV": -0.9}, "Si 3p": {"electrons_per_atom": 3.0, "centre_eV": -3.08, "lower_mark_eV": -4.6, "upper_mark_eV": -0.8}}, "states_at_the_fermi_level_per_eV_per_atom": 0.26, "mean_states_per_eV_per_atom_in_ranges_from_the_fermi_level": {"−1.5 to 0 eV": 0.86, "−0.3 to 0 eV": 0.27, "0 to 0.3 eV": 0.38, "0 to 1.5 eV": 0.58}, "shares_at_the_fermi_level_percent": {"Ru 4d": 37, "Sr 4d": 22, "Ge 4p": 15, "Si 3p": 13, "Ge 4s": 1, "the rest": 12}, "states_at_the_fermi_level_per_eV_per_atom_of_its_element": {"Sr 4d": 0.17, "Ru 4d": 0.29, "Ge 4s": 0.009, "Ge 4p": 0.23, "Si 3p": 0.21}}, "structure": {"cell": {"a": 4.326, "c": 7.489}, "sites": [["Sr", "1a", 0, 0, 0], ["Sr", "1b", 0.5, 0.5, 0.3849], ["Ru", "2c", 0.5, 0, 0.6946], ["Ge", "1a", 0, 0, 0.5323], ["Si", "1b", 0.5, 0.5, 0.8329]], "relaxed_in": "r²SCAN", "starting_structure": "a calculated one from the Open Quantum Materials Database"}, "ground_state": {"method": "r²SCAN", "program": "our DFT code", "energy_above_hull_meV_per_atom": 25, "magnetic_order": "none"}, "notes_on_the_results": {"notes": ["Within 1.5 eV of the Fermi level the density of states, per eV and atom and averaged over about 0.1 eV, is highest (1.53) at −0.90 eV. It stays above half of that from −1.13 to −0.58 eV. Within 1.5 eV of the Fermi level it is lowest (0.25) at −0.05 eV."]}, "run_times": {"this_property": ["Our DFT code, r²SCAN single point with density of states, 2 runs (6 atoms, 320 k-points, 2,025-point k-mesh for the density of states): 48 to 51 s each on 4 vCPUs (AMD EPYC).", "Of these, the runs added for the analysis of the shells (methods run: r²SCAN) used 3.2 vCPU-minutes.", "Of these, the runs added for the analysis of the Fermi level (methods run: r²SCAN) used 3.4 vCPU-minutes.", "A calculation may also rest on runs that weren't added for it."]}}